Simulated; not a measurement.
{"formula": "Sc4ZrRh", "space_group": "P4/mmm", "property": "electric field gradients and quadrupole couplings", "method": {"name": "r²SCAN", "program": "dft", "known_error": "In our tests on 74 crystals, none a known magnet or with a U, 83 quadrupole couplings lay typically 10% from the measured ones, but small ones can be far off, and in four salts with nearly degenerate d orbitals Fe's Mössbauer splittings were mostly 1.6 to 3 times too large."}, "notes": ["The gradients are for atoms at rest. Vzz is the tensor's principal value of largest size. A coupling is the size of eQVzz/h, for the isotope's tabulated quadrupole moment Q (Stone, IAEA, INDC(NDS)-0833, 2021). A site's number counts its element's sites in the structure's order.", "The gradients are those of the magnetic state, whose order, uneven filling of the orbitals or slight distortion can give a site a gradient or an asymmetry that the structure's symmetry forbids. Where it makes a site's atoms differ, the largest is given. An NQR line leaves out the hyperfine field of that order, which would split it."], "caution": "Some of these results are doubtful; see the notes after them.", "structure": {"cell": {"a": 3.282, "c": 12.171}, "sites": [["Sc", "2g", 0, 0, 0.3733], ["Sc", "2h", 0.5, 0.5, 0.1794], ["Zr", "1a", 0, 0, 0], ["Rh", "1d", 0.5, 0.5, 0.5]], "relaxed_in": "r²SCAN", "starting_structure": "a calculated one from the Alexandria database"}, "values": {"sites": {"Sc1": {"Vzz_1e21_V_per_m2": 0.49, "asymmetry": 0.0, "Vzz_axis": "along c (towards a neighbouring Sc)", "isotope": "45Sc", "quadrupole_coupling_size_MHz": 2.62, "highest_NQR_line_MHz": 0.562}, "Sc2": {"Vzz_1e21_V_per_m2": 1.27, "asymmetry": 0.0, "Vzz_axis": "along c", "isotope": "45Sc", "quadrupole_coupling_size_MHz": 6.73, "highest_NQR_line_MHz": 1.44}, "Zr": {"Vzz_1e21_V_per_m2": 2.83, "asymmetry": 0.0, "isotope": "91Zr", "quadrupole_coupling_size_MHz": 12.0, "highest_NQR_line_MHz": 3.61}, "Rh": {"Vzz_1e21_V_per_m2": -0.9, "asymmetry": 0.0}}}, "ground_state": {"method": "r²SCAN", "program": "dft", "energy_above_hull_meV_per_atom": 80, "magnetic_order": "antiferromagnetic", "kind_of_order_is_decided_in_this_method": false}, "notes_on_the_results": {"notes": ["At Zr and Rh, a coarser mesh of k-points may change the gradient by up to a quarter, or by 0.04 × 10²¹ V/m² where it is small.", "The remaining notes are on the crystal's structure and ground state.", "The magnetic order is undecided, since the lowest states are too close to rank with confidence. DFT often gives a metal weak moments that the real one lacks, so this one's may not be real."]}, "run_times": {"this_property": ["r²SCAN single point with electric field gradients, 2 runs (12 atoms, spin-polarised): 34 s (324 k-points) and 47 s (784 k-points) on 16 vCPUs (AMD EPYC)."]}}